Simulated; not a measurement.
{"series": "surface segregation, as the crystal changes (dopant: Bi; face: (110); cover: H)", "what_changes": "the crystal", "about": "These values are gathered from the members' own records, and the series may have further members that aren't given here. A pair of members is compared in the methods that have both. The methods disagree on it if two put it in opposite orders, each by more than any stated margin, and it's otherwise too close to tell if one is within that margin. Signs are counted likewise. A percentage is null where the mean size is within the margin. Agreement between methods doesn't show that they're right.", "quantities": [{"quantity": "the segregation energy from a deep layer to the lowest site in the outermost layer of the atoms that it replaces, with any cover left in place, in eV", "methods_and_checks": ["Plane-wave PAW DFT on slabs in the DFT code, with no zero-point terms. The structures were relaxed with r²SCAN+rVV10, and any other method is a single point on those. This sort of step missed our check against measurements. Against 6 measured segregation enthalpies on Si(001) and Ge(001), r²SCAN+rVV10 was off by 0.29 eV on average (53% of their mean size), and too low in 4. On the same structures the error was 0.30 eV (53%) in HSE06-D3(BJ), 0.26 eV (47%) in rev-vdW-DF2, 0.28 eV (51%) in RPBE. Of 9 differences over 0.3 eV between those cases, r²SCAN+rVV10 had the right sign in 8, and was off by 0.39 eV (72%) on average. The references are all one laboratory's, from growth that may not have reached equilibrium, and no compound was checked. RPBE has no dispersion term, so can put a state that dispersion binds, as it does a large adsorbed molecule, far too high. The methods' agreement is therefore also counted without it. "], "members": [{"member": "Ge", "note": "On a finer k-mesh, r²SCAN+rVV10 gives -0.16 eV.", "r²SCAN+rVV10": -0.24, "HSE06-D3(BJ)": -0.12, "rev-vdW-DF2": -0.22, "RPBE": -0.31}, {"member": "Si", "note": "On a finer k-mesh, r²SCAN+rVV10 gives 0.17 eV. The program warned of one of its states in HSE06-D3(BJ).", "r²SCAN+rVV10": 0.09, "HSE06-D3(BJ)": 0.25, "rev-vdW-DF2": 0.04, "RPBE": -0.05}], "agreement": {"margin": 0.03, "all methods but RPBE": {"on_each_member's_sign": {"agree": 2, "disagree": 0}, "on_each_pair's_order": {"agree": 1, "disagree": 0}}, "all methods": {"on_each_member's_sign": {"agree": 1, "disagree": 1}, "on_each_pair's_order": {"agree": 1, "disagree": 0}}, "HSE06-D3(BJ) against r²SCAN+rVV10": {"on_each_member's_sign": {"agree": 2, "disagree": 0}, "on_each_pair's_order": {"agree": 1, "disagree": 0}, "mean_difference": 0.14, "mean_absolute_difference_as_percent_of_the_mean_size": 84.8, "mean_absolute_difference_in_changes_between_members_as_percent_of_their_mean_size": 12.1}, "rev-vdW-DF2 against r²SCAN+rVV10": {"on_each_member's_sign": {"agree": 2, "disagree": 0}, "on_each_pair's_order": {"agree": 1, "disagree": 0}, "mean_difference": -0.015, "mean_absolute_difference_as_percent_of_the_mean_size": 21.2, "mean_absolute_difference_in_changes_between_members_as_percent_of_their_mean_size": 21.2}, "RPBE against r²SCAN+rVV10": {"on_each_member's_sign": {"agree": 1, "disagree": 1}, "on_each_pair's_order": {"agree": 1, "disagree": 0}, "mean_difference": -0.105, "mean_absolute_difference_as_percent_of_the_mean_size": 63.6, "mean_absolute_difference_in_changes_between_members_as_percent_of_their_mean_size": 21.2}}}, {"quantity": "the segregation energy from a deep layer to the lowest site in the second outermost layer of the atoms that it replaces, with any cover left in place, in eV", "methods_and_checks": ["Plane-wave PAW DFT on slabs in the DFT code, with no zero-point terms. The structures were relaxed with r²SCAN+rVV10, and any other method is a single point on those. This sort of step missed our check against measurements. Against 6 measured segregation enthalpies on Si(001) and Ge(001), r²SCAN+rVV10 was off by 0.29 eV on average (53% of their mean size), and too low in 4. On the same structures the error was 0.30 eV (53%) in HSE06-D3(BJ), 0.26 eV (47%) in rev-vdW-DF2, 0.28 eV (51%) in RPBE. Of 9 differences over 0.3 eV between those cases, r²SCAN+rVV10 had the right sign in 8, and was off by 0.39 eV (72%) on average. The references are all one laboratory's, from growth that may not have reached equilibrium, and no compound was checked. RPBE has no dispersion term, so can put a state that dispersion binds, as it does a large adsorbed molecule, far too high. The methods' agreement is therefore also counted without it. "], "members": [{"member": "Ge", "note": "On a finer k-mesh, r²SCAN+rVV10 gives -0.09 eV.", "r²SCAN+rVV10": -0.16, "HSE06-D3(BJ)": -0.1, "rev-vdW-DF2": -0.11, "RPBE": -0.18}, {"member": "Si", "note": "On a finer k-mesh, r²SCAN+rVV10 gives 0.06 eV. The program warned of one of its states in HSE06-D3(BJ).", "r²SCAN+rVV10": 0.02, "HSE06-D3(BJ)": 0.09, "rev-vdW-DF2": -0.01, "RPBE": -0.01}], "agreement": {"margin": 0.03, "all methods but RPBE": {"on_each_member's_sign": {"agree": 1, "disagree": 0, "too_close_to_tell": 1}, "on_each_pair's_order": {"agree": 1, "disagree": 0}}, "all methods": {"on_each_member's_sign": {"agree": 1, "disagree": 0, "too_close_to_tell": 1}, "on_each_pair's_order": {"agree": 1, "disagree": 0}}, "HSE06-D3(BJ) against r²SCAN+rVV10": {"on_each_member's_sign": {"agree": 1, "disagree": 0, "too_close_to_tell": 1}, "on_each_pair's_order": {"agree": 1, "disagree": 0}, "mean_difference": 0.065, "mean_absolute_difference_as_percent_of_the_mean_size": 72.2, "mean_absolute_difference_in_changes_between_members_as_percent_of_their_mean_size": 5.6}, "rev-vdW-DF2 against r²SCAN+rVV10": {"on_each_member's_sign": {"agree": 1, "disagree": 0, "too_close_to_tell": 1}, "on_each_pair's_order": {"agree": 1, "disagree": 0}, "mean_difference": 0.01, "mean_absolute_difference_as_percent_of_the_mean_size": 44.4, "mean_absolute_difference_in_changes_between_members_as_percent_of_their_mean_size": 44.4}, "RPBE against r²SCAN+rVV10": {"on_each_member's_sign": {"agree": 1, "disagree": 0, "too_close_to_tell": 1}, "on_each_pair's_order": {"agree": 1, "disagree": 0}, "mean_difference": -0.025, "mean_absolute_difference_as_percent_of_the_mean_size": 27.8, "mean_absolute_difference_in_changes_between_members_as_percent_of_their_mean_size": 5.6}}}, {"quantity": "the segregation energy from a deep layer to a bare top site, whose covering atom goes to the gas as half a molecule, in eV", "methods_and_checks": ["Plane-wave PAW DFT on slabs in the DFT code, with no zero-point terms. The structures were relaxed with r²SCAN+rVV10, and any other method is a single point on those. This sort of step missed our check against measurements. Against 6 measured segregation enthalpies on Si(001) and Ge(001), r²SCAN+rVV10 was off by 0.29 eV on average (53% of their mean size), and too low in 4. On the same structures the error was 0.30 eV (53%) in HSE06-D3(BJ), 0.26 eV (47%) in rev-vdW-DF2, 0.28 eV (51%) in RPBE. Of 9 differences over 0.3 eV between those cases, r²SCAN+rVV10 had the right sign in 8, and was off by 0.39 eV (72%) on average. The references are all one laboratory's, from growth that may not have reached equilibrium, and no compound was checked. RPBE has no dispersion term, so can put a state that dispersion binds, as it does a large adsorbed molecule, far too high. The methods' agreement is therefore also counted without it. "], "members": [{"member": "Ge", "note": "On a finer k-mesh, r²SCAN+rVV10 gives -1.62 eV.", "r²SCAN+rVV10": -1.7, "HSE06-D3(BJ)": -1.67, "rev-vdW-DF2": -1.59, "RPBE": -1.7}, {"member": "Si", "note": "On a finer k-mesh, r²SCAN+rVV10 gives -1.43 eV. The program warned of one of its states in HSE06-D3(BJ).", "r²SCAN+rVV10": -1.51, "HSE06-D3(BJ)": -1.44, "rev-vdW-DF2": -1.53, "RPBE": -1.65}], "agreement": {"margin": 0.03, "all methods but RPBE": {"on_each_member's_sign": {"agree": 2, "disagree": 0}, "on_each_pair's_order": {"agree": 1, "disagree": 0}}, "all methods": {"on_each_member's_sign": {"agree": 2, "disagree": 0}, "on_each_pair's_order": {"agree": 1, "disagree": 0}}, "HSE06-D3(BJ) against r²SCAN+rVV10": {"on_each_member's_sign": {"agree": 2, "disagree": 0}, "on_each_pair's_order": {"agree": 1, "disagree": 0}, "mean_difference": 0.05, "mean_absolute_difference_as_percent_of_the_mean_size": 3.1, "mean_absolute_difference_in_changes_between_members_as_percent_of_their_mean_size": 21.1}, "rev-vdW-DF2 against r²SCAN+rVV10": {"on_each_member's_sign": {"agree": 2, "disagree": 0}, "on_each_pair's_order": {"agree": 1, "disagree": 0}, "mean_difference": 0.045, "mean_absolute_difference_as_percent_of_the_mean_size": 4.0, "mean_absolute_difference_in_changes_between_members_as_percent_of_their_mean_size": 68.4}, "RPBE against r²SCAN+rVV10": {"on_each_member's_sign": {"agree": 2, "disagree": 0}, "on_each_pair's_order": {"agree": 1, "disagree": 0}, "mean_difference": -0.07, "mean_absolute_difference_as_percent_of_the_mean_size": 4.4, "mean_absolute_difference_in_changes_between_members_as_percent_of_their_mean_size": 73.7}}}]}